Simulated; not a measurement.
{"material": "amorphous Hf₀.₅Ti₀.₅O₁.₇₁N₀.₁₉ on 4H-SiC", "family": "amorphous insulators on GaN and silicon carbide", "design": {"channel": "4H-SiC", "host": "Hf", "guest": "Ti", "share": 0.5, "nitrogen": 0.1}, "what": "one periodic stack of amorphous Hf₀.₅Ti₀.₅O₁.₇₁N₀.₁₉ and 4H-SiC(0001), with two interfaces", "formula": "Hf17Ti17C120H24N8O68Si120", "method": "Quenched from the melt with the learned potential PET-MAD, and partly relaxed in r²SCAN with the channel's inner planes held. The barriers use this stack's line-up, HSE06 edges for the channel, and dielectric-dependent PBE0 edges for the vibrating glass. The channel is two mirrored halves, whose backs are capped with hydrogen and face each other across a gap.", "check_against_measurements": {"summary": "Barriers for holes were compared with 18 photoemission values from three groups, mostly of simple oxides on GaN. A change of insulator within one group's values was 0.63 eV off, against 1.03 eV for predicting no change, but among the metal oxides alone it was hardly better than predicting no change. Barriers for electrons failed the same check (1.6 eV off, no better than no change), and oxynitrides, the interface's own dipole and the other properties are unchecked.", "properties": {"barrier for holes": {"bar": "missed, with an error in a change of 0.63 eV, where 0.5 was allowed and predicting no change gives 1.03", "least_change_taken_as_resolved": "0.65 eV"}}, "failed": {"barrier for electrons": "an error in a change of 1.63 eV, against a bar of 0.50 and 1.60 for predicting no change"}}, "known_limit": "Against 12 measured cases on GaN and SiC, ten of this method's conduction edges were within about 0.8 eV, as often high as low. MgO's was about 3 eV too low, and that of an oxide of Al and Ti 1.5 eV too high. So a change in the barrier for electrons between insulators was no better than predicting none.", "caveats": ["By our own rule, a cell is partly crystallised if its cations' strongest Bragg peak is over half a perfect crystal's. Glassy ones have 0.15 to 0.4 of it, and some lie between.", "The hybrid's gaps of these glasses can miss those of real films by about 2 eV either way. Silica's is 9.9 eV against a measured 8.9 (Afanas'ev and Stesmans, 2000), and MgO's barriers on GaN are 2.3 eV for holes and 0.1 for electrons, against a measured 1.2 and 2.8 (Supardan and colleagues, 2019)."], "against_photoemission": "This very pair wasn't compared. In the check's Al₂Hf₂O₇ on 4H-SiC, the insulator's conduction edge over the channel's valence edge is 0.24 eV below one group's measured value, and the barrier for holes is 1.01 eV above one group's measured value. In the check's HfO₂ on 4H-SiC, the insulator's conduction edge over the channel's valence edge is 0.23 eV above one group's measured value, and the barrier for holes is 0.57 eV above one group's measured value. Nitrogen moves the valence edge, and this design may miss by another amount.", "quench_ps": 13.8, "partly_crystallised": false, "strongest_bragg_peak_of_the_cations": 0.304, "barriers_ev": {"electrons": -0.413, "holes": 1.581}, "r2scan_gap_at_one_k_point_ev": 1.743, "largest_force_left_ev_angstrom": 0.135, "structure_from_learned_potential": {"lattice_angstrom": [[9.228, 5.328, 0.0], [-9.228, 5.328, 0.0], [0.0, 0.0, 43.106]], "sites_fractional": [["Si", 0.0011, 0.5025, 0.635], ["Si", 0.1669, 0.8359, 0.6359], ["Si", 0.9952, 0.0025, 0.6381], ["Si", 0.1681, 0.34, 0.6368], ["Si", 0.3355, 0.6703, 0.6353], ["Si", 0.3318, 0.1695, 0.6357], ["Si", 0.5042, 0.5066, 0.6356], ["Si", 0.6665, 0.841, 0.6361], ["Si", 0.4984, 0.0038, 0.636], ["Si", 0.6627, 0.337, 0.637], ["Si", 0.8356, 0.6686, 0.6361], ["Si", 0.837, 0.1739, 0.6357], ["C", 0.1678, 0.6691, 0.6211], ["C", 0.3324, 0.0027, 0.6211], ["C", 0.1636, 0.1695, 0.6229], ["C", 0.335, 0.5032, 0.6214], ["C", 0.4995, 0.8373, 0.621], ["C", 0.4981, 0.3366, 0.6209], ["C", 0.6708, 0.6738, 0.6217], ["C", 0.8332, 0.0052, 0.6211], ["C", 0.6671, 0.1708, 0.6225], ["C", 0.8329, 0.5011, 0.6214], ["C", 0.0, 0.8376, 0.6223], ["C", 0.0024, 0.3377, 0.6209], ["Si", 0.1669, 0.6671, 0.5773], ["Si", 0.3331, 0.0003, 0.5775], ["Si", 0.1657, 0.1671, 0.5782], ["Si", 0.3334, 0.5001, 0.5775], ["Si", 0.4999, 0.834, 0.5773], ["Si", 0.4997, 0.3339, 0.5775], ["Si", 0.6677, 0.6681, 0.5776], ["Si", 0.8334, 0.0008, 0.5776], ["Si", 0.6667, 0.1674, 0.578], ["Si", 0.833, 0.5, 0.5776], ["Si", 0.9998, 0.8343, 0.5779], ["Si", 0.0005, 0.3339, 0.5772], ["C", 0.1667, 0.5, 0.5628], ["C", 0.3333, 0.8333, 0.5628], ["C", 0.1667, 1.0, 0.5628], ["C", 0.3333, 0.3333, 0.5628], ["C", 0.5, 0.6667, 0.5628], ["C", 0.5, 0.1667, 0.5628], ["C", 0.6667, 0.5, 0.5628], ["C", 0.8333, 0.8333, 0.5628], ["C", 0.6667, 1.0, 0.5628], ["C", 0.8333, 0.3333, 0.5628], ["C", 0.0, 0.6667, 0.5628], ["C", 0.0, 0.1667, 0.5628], ["Si", 0.1667, 0.5, 0.5189], ["Si", 0.3333, 0.8333, 0.5189], ["Si", 0.1667, 1.0, 0.5189], ["Si", 0.3333, 0.3333, 0.5189], ["Si", 0.5, 0.6667, 0.5189], ["Si", 0.5, 0.1667, 0.5189], ["Si", 0.6667, 0.5, 0.5189], ["Si", 0.8333, 0.8333, 0.5189], ["Si", 0.6667, 1.0, 0.5189], ["Si", 0.8333, 0.3333, 0.5189], ["Si", 0.0, 0.6667, 0.5189], ["Si", 0.0, 0.1667, 0.5189], ["C", 0.1667, 0.6667, 0.5043], ["C", 0.3333, 0.0, 0.5043], ["C", 0.1667, 0.1667, 0.5043], ["C", 0.3333, 0.5, 0.5043], ["C", 0.5, 0.8333, 0.5043], ["C", 0.5, 0.3333, 0.5043], ["C", 0.6667, 0.6667, 0.5043], ["C", 0.8333, 0.0, 0.5043], ["C", 0.6667, 0.1667, 0.5043], ["C", 0.8333, 0.5, 0.5043], ["C", 0.0, 0.8333, 0.5043], ["C", 0.0, 0.3333, 0.5043], ["Si", 0.1667, 0.6667, 0.4605], ["Si", 0.3333, 0.0, 0.4605], ["Si", 0.1667, 0.1667, 0.4605], ["Si", 0.3333, 0.5, 0.4605], ["Si", 0.5, 0.8333, 0.4605], ["Si", 0.5, 0.3333, 0.4605], ["Si", 0.6667, 0.6667, 0.4605], ["Si", 0.8333, 0.0, 0.4605], ["Si", 0.6667, 0.1667, 0.4605], ["Si", 0.8333, 0.5, 0.4605], ["Si", 0.0, 0.8333, 0.4605], ["Si", 0.0, 0.3333, 0.4605], ["C", 1.0, 0.5, 0.446], ["C", 0.1667, 0.8333, 0.446], ["C", 0.0, 0.0, 0.446], ["C", 0.1667, 0.3333, 0.446], ["C", 0.3333, 0.6667, 0.446], ["C", 0.3333, 0.1667, 0.446], ["C", 0.5, 0.5, 0.446], ["C", 0.6667, 0.8333, 0.446], ["C", 0.5, 1.0, 0.446], ["C", 0.6667, 0.3333, 0.446], ["C", 0.8333, 0.6667, 0.446], ["C", 0.8333, 0.1667, 0.446], ["Si", 1.0, 0.5, 0.4021], ["Si", 0.1667, 0.8333, 0.4021], ["Si", 0.0, 0.0, 0.4021], ["Si", 0.1667, 0.3333, 0.4021], ["Si", 0.3333, 0.6667, 0.4021], ["Si", 0.3333, 0.1667, 0.4021], ["Si", 0.5, 0.5, 0.4021], ["Si", 0.6667, 0.8333, 0.4021], ["Si", 0.5, 1.0, 0.4021], ["Si", 0.6667, 0.3333, 0.4021], ["Si", 0.8333, 0.6667, 0.4021], ["Si", 0.8333, 0.1667, 0.4021], ["C", 0.1667, 0.6667, 0.3875], ["C", 0.3333, 0.0, 0.3875], ["C", 0.1667, 0.1667, 0.3875], ["C", 0.3333, 0.5, 0.3875], ["C", 0.5, 0.8333, 0.3875], ["C", 0.5, 0.3333, 0.3875], ["C", 0.6667, 0.6667, 0.3875], ["C", 0.8333, 0.0, 0.3875], ["C", 0.6667, 0.1667, 0.3875], ["C", 0.8333, 0.5, 0.3875], ["C", 0.0, 0.8333, 0.3875], ["C", 0.0, 0.3333, 0.3875], ["H", 0.1667, 0.6667, 0.3626], ["H", 0.3333, 0.0, 0.3626], ["H", 0.1667, 0.1667, 0.3626], ["H", 0.3333, 0.5, 0.3626], ["H", 0.5, 0.8333, 0.3626], ["H", 0.5, 0.3333, 0.3626], ["H", 0.6667, 0.6667, 0.3626], ["H", 0.8333, 0.0, 0.3626], ["H", 0.6667, 0.1667, 0.3626], ["H", 0.8333, 0.5, 0.3626], ["H", 0.0, 0.8333, 0.3626], ["H", 0.0, 0.3333, 0.3626], ["Si", 0.0038, 0.4989, 0.9991], ["Si", 0.1638, 0.8321, 0.9989], ["Si", 0.0017, 0.0039, 0.0024], ["Si", 0.1697, 0.3358, 0.9997], ["Si", 0.3363, 0.6659, 0.9992], ["Si", 0.3328, 0.1629, 0.9989], ["Si", 0.5015, 0.5008, 0.0012], ["Si", 0.669, 0.8349, 0.9998], ["Si", 0.4993, 0.0017, 0.9992], ["Si", 0.6645, 0.3315, 0.0004], ["Si", 0.835, 0.6659, 0.0001], ["Si", 0.8325, 0.1639, 0.9989], ["C", 0.1686, 0.667, 0.0136], ["C", 0.3318, 0.9974, 0.0141], ["C", 0.1712, 0.1703, 0.0148], ["C", 0.3348, 0.5008, 0.0151], ["C", 0.5011, 0.8348, 0.0135], ["C", 0.4979, 0.3311, 0.0146], ["C", 0.6696, 0.6685, 0.0147], ["C", 0.8325, 0.0001, 0.0151], ["C", 0.6669, 0.166, 0.0141], ["C", 0.8354, 0.4985, 0.0139], ["C", 0.9994, 0.8331, 0.0148], ["C", 0.9999, 0.3315, 0.0136], ["Si", 0.1672, 0.6669, 0.0578], ["Si", 0.333, 0.9994, 0.058], ["Si", 0.1683, 0.168, 0.0584], ["Si", 0.3334, 0.5001, 0.0585], ["Si", 0.4999, 0.8336, 0.0579], ["Si", 0.4991, 0.3325, 0.0583], ["Si", 0.6676, 0.6674, 0.0584], ["Si", 0.8326, 0.9998, 0.0586], ["Si", 0.6667, 0.1665, 0.0581], ["Si", 0.8339, 0.4997, 0.0581], ["Si", 0.9998, 0.8329, 0.0585], ["Si", 0.9998, 0.333, 0.0579], ["C", 0.1667, 0.5, 0.0729], ["C", 0.3333, 0.8333, 0.0729], ["C", 0.1667, 1.0, 0.0729], ["C", 0.3333, 0.3333, 0.0729], ["C", 0.5, 0.6667, 0.0729], ["C", 0.5, 0.1667, 0.0729], ["C", 0.6667, 0.5, 0.0729], ["C", 0.8333, 0.8333, 0.0729], ["C", 0.6667, 1.0, 0.0729], ["C", 0.8333, 0.3333, 0.0729], ["C", 0.0, 0.6667, 0.0729], ["C", 0.0, 0.1667, 0.0729], ["Si", 0.1667, 0.5, 0.1168], ["Si", 0.3333, 0.8333, 0.1168], ["Si", 0.1667, 1.0, 0.1168], ["Si", 0.3333, 0.3333, 0.1168], ["Si", 0.5, 0.6667, 0.1168], ["Si", 0.5, 0.1667, 0.1168], ["Si", 0.6667, 0.5, 0.1168], ["Si", 0.8333, 0.8333, 0.1168], ["Si", 0.6667, 1.0, 0.1168], ["Si", 0.8333, 0.3333, 0.1168], ["Si", 0.0, 0.6667, 0.1168], ["Si", 0.0, 0.1667, 0.1168], ["C", 0.1667, 0.6667, 0.1315], ["C", 0.3333, 0.0, 0.1315], ["C", 0.1667, 0.1667, 0.1315], ["C", 0.3333, 0.5, 0.1315], ["C", 0.5, 0.8333, 0.1315], ["C", 0.5, 0.3333, 0.1315], ["C", 0.6667, 0.6667, 0.1315], ["C", 0.8333, 0.0, 0.1315], ["C", 0.6667, 0.1667, 0.1315], ["C", 0.8333, 0.5, 0.1315], ["C", 0.0, 0.8333, 0.1315], ["C", 0.0, 0.3333, 0.1315], ["Si", 0.1667, 0.6667, 0.1752], ["Si", 0.3333, 0.0, 0.1752], ["Si", 0.1667, 0.1667, 0.1752], ["Si", 0.3333, 0.5, 0.1752], ["Si", 0.5, 0.8333, 0.1752], ["Si", 0.5, 0.3333, 0.1752], ["Si", 0.6667, 0.6667, 0.1752], ["Si", 0.8333, 0.0, 0.1752], ["Si", 0.6667, 0.1667, 0.1752], ["Si", 0.8333, 0.5, 0.1752], ["Si", 0.0, 0.8333, 0.1752], ["Si", 0.0, 0.3333, 0.1752], ["C", 1.0, 0.5, 0.1897], ["C", 0.1667, 0.8333, 0.1897], ["C", 0.0, 0.0, 0.1897], ["C", 0.1667, 0.3333, 0.1897], ["C", 0.3333, 0.6667, 0.1897], ["C", 0.3333, 0.1667, 0.1897], ["C", 0.5, 0.5, 0.1897], ["C", 0.6667, 0.8333, 0.1897], ["C", 0.5, 1.0, 0.1897], ["C", 0.6667, 0.3333, 0.1897], ["C", 0.8333, 0.6667, 0.1897], ["C", 0.8333, 0.1667, 0.1897], ["Si", 1.0, 0.5, 0.2336], ["Si", 0.1667, 0.8333, 0.2336], ["Si", 0.0, 0.0, 0.2336], ["Si", 0.1667, 0.3333, 0.2336], ["Si", 0.3333, 0.6667, 0.2336], ["Si", 0.3333, 0.1667, 0.2336], ["Si", 0.5, 0.5, 0.2336], ["Si", 0.6667, 0.8333, 0.2336], ["Si", 0.5, 1.0, 0.2336], ["Si", 0.6667, 0.3333, 0.2336], ["Si", 0.8333, 0.6667, 0.2336], ["Si", 0.8333, 0.1667, 0.2336], ["C", 0.1667, 0.6667, 0.2483], ["C", 0.3333, 0.0, 0.2483], ["C", 0.1667, 0.1667, 0.2483], ["C", 0.3333, 0.5, 0.2483], ["C", 0.5, 0.8333, 0.2483], ["C", 0.5, 0.3333, 0.2483], ["C", 0.6667, 0.6667, 0.2483], ["C", 0.8333, 0.0, 0.2483], ["C", 0.6667, 0.1667, 0.2483], ["C", 0.8333, 0.5, 0.2483], ["C", 0.0, 0.8333, 0.2483], ["C", 0.0, 0.3333, 0.2483], ["H", 0.1667, 0.6667, 0.2731], ["H", 0.3333, 0.0, 0.2731], ["H", 0.1667, 0.1667, 0.2731], ["H", 0.3333, 0.5, 0.2731], ["H", 0.5, 0.8333, 0.2731], ["H", 0.5, 0.3333, 0.2731], ["H", 0.6667, 0.6667, 0.2731], ["H", 0.8333, 0.0, 0.2731], ["H", 0.6667, 0.1667, 0.2731], ["H", 0.8333, 0.5, 0.2731], ["H", 0.0, 0.8333, 0.2731], ["H", 0.0, 0.3333, 0.2731], ["O", 0.618, 0.3508, 0.7341], ["O", 0.6567, 0.1719, 0.9118], ["O", 0.0612, 0.836, 0.7357], ["Ti", 0.6645, 0.4984, 0.6986], ["O", 0.4788, 0.1348, 0.8482], ["O", 0.8409, 0.6526, 0.6747], ["O", 0.9733, 0.4802, 0.7297], ["N", 0.1379, 0.8261, 0.959], ["N", 0.6429, 0.3469, 0.6762], ["O", 0.2484, 0.8266, 0.8509], ["Ti", 0.7302, 0.3486, 0.8888], ["Ti", 0.8934, 0.784, 0.7617], ["O", 0.9183, 0.1979, 0.7295], ["O", 0.1706, 0.3641, 0.6755], ["Ti", 0.3146, 0.021, 0.8685], ["O", 0.1421, 0.9936, 0.8469], ["Hf", 0.713, 0.57, 0.8191], ["Hf", 0.8169, 0.0025, 0.7037], ["O", 0.3295, 0.1645, 0.6732], ["O", 0.0396, 0.2232, 0.8303], ["O", 0.2217, 0.7127, 0.7252], ["O", 0.3154, 0.3349, 0.7913], ["Hf", 0.8254, 0.7706, 0.8869], ["N", 0.6306, 0.6113, 0.9061], ["Ti", 0.0093, 0.3498, 0.7029], ["Ti", 0.2417, 0.2897, 0.751], ["O", 0.8955, 0.6268, 0.7901], ["O", 0.8065, 0.0886, 0.8783], ["O", 0.5538, 0.8356, 0.9098], ["Ti", 0.5141, 0.6644, 0.936], ["O", 0.0238, 0.5081, 0.9604], ["O", 0.3516, 0.5616, 0.9075], ["Hf", 0.8918, 0.1973, 0.7867], ["O", 0.8234, 0.147, 0.9613], ["O", 0.3266, 0.1395, 0.9605], ["Ti", 0.2315, 0.9432, 0.7616], ["O", 0.0632, 0.1714, 0.7731], ["O", 0.2781, 0.1031, 0.9034], ["O", 0.2485, 0.1267, 0.7398], ["Ti", 0.4677, 0.1196, 0.9299], ["O", 0.8594, 0.1891, 0.6742], ["Hf", 0.3581, 0.7516, 0.8858], ["O", 0.9695, 0.9986, 0.6758], ["Ti", 0.1724, 0.4742, 0.9311], ["O", 0.9985, 0.4207, 0.7855], ["Ti", 0.3581, 0.7828, 0.8139], ["O", 0.8082, 0.8726, 0.7398], ["Hf", 0.1746, 0.581, 0.7625], ["O", 0.7796, 0.8574, 0.8515], ["O", 0.3477, 0.6725, 0.6738], ["Ti", 0.3766, 0.5242, 0.7001], ["O", 0.0692, 0.3318, 0.9019], ["O", 0.0127, 0.0238, 0.9655], ["Hf", 0.6058, 0.8167, 0.7664], ["O", 0.1615, 0.6396, 0.9108], ["O", 0.7471, 0.1623, 0.8254], ["Ti", 0.7064, 0.9693, 0.8397], ["O", 0.1579, 0.8192, 0.6734], ["O", 0.6896, 0.6869, 0.7832], ["O", 0.188, 0.4248, 0.7327], ["O", 0.2803, 0.6081, 0.8476], ["O", 0.0175, 0.799, 0.9054], ["Hf", 0.4347, 0.1924, 0.7118], ["Hf", 0.0674, 0.7915, 0.8228], ["Hf", 0.7402, 0.0148, 0.9252], ["O", 0.514, 0.8633, 0.8487], ["O", 0.664, 0.8636, 0.6738], ["O", 0.0043, 0.5004, 0.6736], ["O", 0.345, 0.6536, 0.9612], ["O", 0.6505, 0.4263, 0.8586], ["O", 0.1745, 0.3548, 0.9617], ["O", 0.8867, 0.946, 0.9137], ["Hf", 0.1609, 0.1273, 0.8108], ["O", 0.4663, 0.6799, 0.7274], ["Hf", 0.1123, 0.9821, 0.9332], ["O", 0.7238, 0.2156, 0.7687], ["Hf", 0.4304, 0.8476, 0.7068], ["N", 0.5214, 0.5316, 0.6753], ["O", 0.6228, 0.9508, 0.73], ["Hf", 0.3462, 0.4901, 0.825], ["N", 0.1987, 0.7667, 0.7888], ["O", 0.5046, 0.937, 0.7909], ["O", 0.4878, 0.0004, 0.6739], ["O", 0.3303, 0.337, 0.8569], ["Hf", 0.5627, 0.1526, 0.8041], ["Hf", 0.7982, 0.4318, 0.7611], ["O", 0.6458, 0.3307, 0.9627], ["O", 0.8333, 0.6475, 0.9616], ["Ti", 0.6598, 0.4932, 0.9399], ["Ti", 0.5029, 0.4368, 0.8783], ["O", 0.5444, 0.5792, 0.8406], ["O", 0.8859, 0.3795, 0.8659], ["N", 0.3717, 0.6428, 0.7885], ["N", 0.0456, 0.9206, 0.7898], ["O", 0.8277, 0.5044, 0.9135], ["O", 0.8233, 0.6074, 0.7318], ["O", 0.8848, 0.6831, 0.8487], ["O", 0.3882, 0.9974, 0.7321], ["N", 0.5219, 0.5211, 0.9619], ["Ti", 0.9611, 0.2616, 0.8668], ["Ti", 0.0246, 0.663, 0.9339], ["O", 0.5, 0.017, 0.9608], ["O", 0.6638, 0.8367, 0.9612], ["O", 0.3851, 0.9506, 0.9019], ["O", 0.763, 0.9687, 0.7962], ["O", 0.4015, 0.3798, 0.7228], ["Hf", 0.0199, 0.6743, 0.7041], ["O", 0.6488, 0.3772, 0.7985], ["O", 0.5356, 0.3275, 0.91], ["O", 0.3376, 0.0841, 0.7938]]}, "structure_after_r2scan": {"lattice_angstrom": [[9.228, 5.328, 0.0], [-9.228, 5.328, 0.0], [0.0, 0.0, 43.106]], "sites_fractional": [["Si", 0.9999, 0.4991, 0.6346], ["Si", 0.1644, 0.8319, 0.6359], ["Si", 0.9938, 0.9986, 0.6378], ["Si", 0.1676, 0.3373, 0.6361], ["Si", 0.3339, 0.6672, 0.6348], ["Si", 0.3306, 0.1678, 0.6359], ["Si", 0.5025, 0.5035, 0.635], ["Si", 0.6643, 0.8389, 0.636], ["Si", 0.4971, 0.0033, 0.6362], ["Si", 0.6615, 0.3349, 0.6366], ["Si", 0.833, 0.665, 0.6364], ["Si", 0.8365, 0.1711, 0.6357], ["C", 0.1666, 0.6666, 0.6209], ["C", 0.3308, 0.0006, 0.6215], ["C", 0.1627, 0.1668, 0.6229], ["C", 0.3339, 0.5011, 0.6209], ["C", 0.4978, 0.8365, 0.6213], ["C", 0.497, 0.3341, 0.6206], ["C", 0.6693, 0.6721, 0.6219], ["C", 0.8318, 0.0025, 0.6212], ["C", 0.6665, 0.1687, 0.6227], ["C", 0.8319, 0.499, 0.6213], ["C", 0.9982, 0.8341, 0.6223], ["C", 0.0013, 0.3348, 0.6207], ["Si", 0.1667, 0.6666, 0.5773], ["Si", 0.3328, 0.9998, 0.5776], ["Si", 0.1656, 0.1665, 0.5781], ["Si", 0.3332, 0.4997, 0.5772], ["Si", 0.4996, 0.8342, 0.5774], ["Si", 0.4994, 0.3334, 0.5773], ["Si", 0.6677, 0.668, 0.5777], ["Si", 0.8331, 0.0003, 0.5776], ["Si", 0.6666, 0.1669, 0.5779], ["Si", 0.8327, 0.4995, 0.5775], ["Si", 0.9993, 0.8335, 0.578], ["Si", 0.0003, 0.3333, 0.5771], ["C", 0.1667, 0.5, 0.5628], ["C", 0.3333, 0.8333, 0.5628], ["C", 0.1667, 1.0, 0.5628], ["C", 0.3333, 0.3333, 0.5628], ["C", 0.5, 0.6667, 0.5628], ["C", 0.5, 0.1667, 0.5628], ["C", 0.6667, 0.5, 0.5628], ["C", 0.8333, 0.8333, 0.5628], ["C", 0.6667, 1.0, 0.5628], ["C", 0.8333, 0.3333, 0.5628], ["C", 0.0, 0.6667, 0.5628], ["C", 0.0, 0.1667, 0.5628], ["Si", 0.1667, 0.5, 0.5189], ["Si", 0.3333, 0.8333, 0.5189], ["Si", 0.1667, 1.0, 0.5189], ["Si", 0.3333, 0.3333, 0.5189], ["Si", 0.5, 0.6667, 0.5189], ["Si", 0.5, 0.1667, 0.5189], ["Si", 0.6667, 0.5, 0.5189], ["Si", 0.8333, 0.8333, 0.5189], ["Si", 0.6667, 1.0, 0.5189], ["Si", 0.8333, 0.3333, 0.5189], ["Si", 0.0, 0.6667, 0.5189], ["Si", 0.0, 0.1667, 0.5189], ["C", 0.1667, 0.6667, 0.5043], ["C", 0.3333, 0.0, 0.5043], ["C", 0.1667, 0.1667, 0.5043], ["C", 0.3333, 0.5, 0.5043], ["C", 0.5, 0.8333, 0.5043], ["C", 0.5, 0.3333, 0.5043], ["C", 0.6667, 0.6667, 0.5043], ["C", 0.8333, 0.0, 0.5043], ["C", 0.6667, 0.1667, 0.5043], ["C", 0.8333, 0.5, 0.5043], ["C", 0.0, 0.8333, 0.5043], ["C", 0.0, 0.3333, 0.5043], ["Si", 0.1667, 0.6667, 0.4605], ["Si", 0.3333, 0.0, 0.4605], ["Si", 0.1667, 0.1667, 0.4605], ["Si", 0.3333, 0.5, 0.4605], ["Si", 0.5, 0.8333, 0.4605], ["Si", 0.5, 0.3333, 0.4605], ["Si", 0.6667, 0.6667, 0.4605], ["Si", 0.8333, 0.0, 0.4605], ["Si", 0.6667, 0.1667, 0.4605], ["Si", 0.8333, 0.5, 0.4605], ["Si", 0.0, 0.8333, 0.4605], ["Si", 0.0, 0.3333, 0.4605], ["C", 1.0, 0.5, 0.446], ["C", 0.1667, 0.8333, 0.446], ["C", 0.0, 0.0, 0.446], ["C", 0.1667, 0.3333, 0.446], ["C", 0.3333, 0.6667, 0.446], ["C", 0.3333, 0.1667, 0.446], ["C", 0.5, 0.5, 0.446], ["C", 0.6667, 0.8333, 0.446], ["C", 0.5, 1.0, 0.446], ["C", 0.6667, 0.3333, 0.446], ["C", 0.8333, 0.6667, 0.446], ["C", 0.8333, 0.1667, 0.446], ["Si", 1.0, 0.5, 0.4021], ["Si", 0.1667, 0.8333, 0.4021], ["Si", 0.0, 0.0, 0.4021], ["Si", 0.1667, 0.3333, 0.4021], ["Si", 0.3333, 0.6667, 0.4021], ["Si", 0.3333, 0.1667, 0.4021], ["Si", 0.5, 0.5, 0.4021], ["Si", 0.6667, 0.8333, 0.4021], ["Si", 0.5, 1.0, 0.4021], ["Si", 0.6667, 0.3333, 0.4021], ["Si", 0.8333, 0.6667, 0.4021], ["Si", 0.8333, 0.1667, 0.4021], ["C", 0.1667, 0.6667, 0.3875], ["C", 0.3333, 0.0, 0.3875], ["C", 0.1667, 0.1667, 0.3875], ["C", 0.3333, 0.5, 0.3875], ["C", 0.5, 0.8333, 0.3875], ["C", 0.5, 0.3333, 0.3875], ["C", 0.6667, 0.6667, 0.3875], ["C", 0.8333, 0.0, 0.3875], ["C", 0.6667, 0.1667, 0.3875], ["C", 0.8333, 0.5, 0.3875], ["C", 0.0, 0.8333, 0.3875], ["C", 0.0, 0.3333, 0.3875], ["H", 0.1667, 0.6667, 0.3626], ["H", 0.3333, 0.0, 0.3626], ["H", 0.1667, 0.1667, 0.3626], ["H", 0.3333, 0.5, 0.3626], ["H", 0.5, 0.8333, 0.3626], ["H", 0.5, 0.3333, 0.3626], ["H", 0.6667, 0.6667, 0.3626], ["H", 0.8333, 0.0, 0.3626], ["H", 0.6667, 0.1667, 0.3626], ["H", 0.8333, 0.5, 0.3626], ["H", 0.0, 0.8333, 0.3626], ["H", 0.0, 0.3333, 0.3626], ["Si", 0.004, 0.4973, 0.9991], ["Si", 0.1642, 0.8306, 0.999], ["Si", 0.0013, 0.0016, 0.0021], ["Si", 0.1692, 0.3337, 0.9998], ["Si", 0.3368, 0.664, 0.9993], ["Si", 0.3324, 0.1611, 0.9988], ["Si", 0.5019, 0.4991, 0.0012], ["Si", 0.6693, 0.8333, 1.0], ["Si", 0.4994, 1.0, 0.9993], ["Si", 0.6645, 0.3296, 0.0004], ["Si", 0.8352, 0.664, 0.0001], ["Si", 0.8323, 0.1619, 0.9988], ["C", 0.169, 0.6654, 0.0134], ["C", 0.3322, 0.9963, 0.0141], ["C", 0.1705, 0.1683, 0.0146], ["C", 0.3348, 0.4989, 0.015], ["C", 0.5013, 0.8334, 0.0134], ["C", 0.4979, 0.3295, 0.0145], ["C", 0.6699, 0.6671, 0.0147], ["C", 0.833, 0.9986, 0.015], ["C", 0.6671, 0.1646, 0.014], ["C", 0.8355, 0.4968, 0.0138], ["C", 0.9994, 0.8316, 0.0148], ["C", 0.9996, 0.3299, 0.0135], ["Si", 0.1673, 0.6667, 0.0578], ["Si", 0.3329, 0.9991, 0.058], ["Si", 0.1682, 0.1677, 0.0583], ["Si", 0.3334, 0.4996, 0.0585], ["Si", 0.4999, 0.8334, 0.0579], ["Si", 0.4988, 0.3321, 0.0583], ["Si", 0.6677, 0.6672, 0.0584], ["Si", 0.8327, 0.9996, 0.0585], ["Si", 0.6668, 0.1662, 0.058], ["Si", 0.8339, 0.4992, 0.0581], ["Si", 0.9996, 0.8326, 0.0584], ["Si", 0.9995, 0.3325, 0.0579], ["C", 0.1667, 0.5, 0.0729], ["C", 0.3333, 0.8333, 0.0729], ["C", 0.1667, 1.0, 0.0729], ["C", 0.3333, 0.3333, 0.0729], ["C", 0.5, 0.6667, 0.0729], ["C", 0.5, 0.1667, 0.0729], ["C", 0.6667, 0.5, 0.0729], ["C", 0.8333, 0.8333, 0.0729], ["C", 0.6667, 1.0, 0.0729], ["C", 0.8333, 0.3333, 0.0729], ["C", 0.0, 0.6667, 0.0729], ["C", 0.0, 0.1667, 0.0729], ["Si", 0.1667, 0.5, 0.1168], ["Si", 0.3333, 0.8333, 0.1168], ["Si", 0.1667, 1.0, 0.1168], ["Si", 0.3333, 0.3333, 0.1168], ["Si", 0.5, 0.6667, 0.1168], ["Si", 0.5, 0.1667, 0.1168], ["Si", 0.6667, 0.5, 0.1168], ["Si", 0.8333, 0.8333, 0.1168], ["Si", 0.6667, 1.0, 0.1168], ["Si", 0.8333, 0.3333, 0.1168], ["Si", 0.0, 0.6667, 0.1168], ["Si", 0.0, 0.1667, 0.1168], ["C", 0.1667, 0.6667, 0.1315], ["C", 0.3333, 0.0, 0.1315], ["C", 0.1667, 0.1667, 0.1315], ["C", 0.3333, 0.5, 0.1315], ["C", 0.5, 0.8333, 0.1315], ["C", 0.5, 0.3333, 0.1315], ["C", 0.6667, 0.6667, 0.1315], ["C", 0.8333, 0.0, 0.1315], ["C", 0.6667, 0.1667, 0.1315], ["C", 0.8333, 0.5, 0.1315], ["C", 0.0, 0.8333, 0.1315], ["C", 0.0, 0.3333, 0.1315], ["Si", 0.1667, 0.6667, 0.1752], ["Si", 0.3333, 0.0, 0.1752], ["Si", 0.1667, 0.1667, 0.1752], ["Si", 0.3333, 0.5, 0.1752], ["Si", 0.5, 0.8333, 0.1752], ["Si", 0.5, 0.3333, 0.1752], ["Si", 0.6667, 0.6667, 0.1752], ["Si", 0.8333, 0.0, 0.1752], ["Si", 0.6667, 0.1667, 0.1752], ["Si", 0.8333, 0.5, 0.1752], ["Si", 0.0, 0.8333, 0.1752], ["Si", 0.0, 0.3333, 0.1752], ["C", 1.0, 0.5, 0.1897], ["C", 0.1667, 0.8333, 0.1897], ["C", 0.0, 0.0, 0.1897], ["C", 0.1667, 0.3333, 0.1897], ["C", 0.3333, 0.6667, 0.1897], ["C", 0.3333, 0.1667, 0.1897], ["C", 0.5, 0.5, 0.1897], ["C", 0.6667, 0.8333, 0.1897], ["C", 0.5, 1.0, 0.1897], ["C", 0.6667, 0.3333, 0.1897], ["C", 0.8333, 0.6667, 0.1897], ["C", 0.8333, 0.1667, 0.1897], ["Si", 1.0, 0.5, 0.2336], ["Si", 0.1667, 0.8333, 0.2336], ["Si", 0.0, 0.0, 0.2336], ["Si", 0.1667, 0.3333, 0.2336], ["Si", 0.3333, 0.6667, 0.2336], ["Si", 0.3333, 0.1667, 0.2336], ["Si", 0.5, 0.5, 0.2336], ["Si", 0.6667, 0.8333, 0.2336], ["Si", 0.5, 1.0, 0.2336], ["Si", 0.6667, 0.3333, 0.2336], ["Si", 0.8333, 0.6667, 0.2336], ["Si", 0.8333, 0.1667, 0.2336], ["C", 0.1667, 0.6667, 0.2483], ["C", 0.3333, 0.0, 0.2483], ["C", 0.1667, 0.1667, 0.2483], ["C", 0.3333, 0.5, 0.2483], ["C", 0.5, 0.8333, 0.2483], ["C", 0.5, 0.3333, 0.2483], ["C", 0.6667, 0.6667, 0.2483], ["C", 0.8333, 0.0, 0.2483], ["C", 0.6667, 0.1667, 0.2483], ["C", 0.8333, 0.5, 0.2483], ["C", 0.0, 0.8333, 0.2483], ["C", 0.0, 0.3333, 0.2483], ["H", 0.1667, 0.6667, 0.2731], ["H", 0.3333, 0.0, 0.2731], ["H", 0.1667, 0.1667, 0.2731], ["H", 0.3333, 0.5, 0.2731], ["H", 0.5, 0.8333, 0.2731], ["H", 0.5, 0.3333, 0.2731], ["H", 0.6667, 0.6667, 0.2731], ["H", 0.8333, 0.0, 0.2731], ["H", 0.6667, 0.1667, 0.2731], ["H", 0.8333, 0.5, 0.2731], ["H", 0.0, 0.8333, 0.2731], ["H", 0.0, 0.3333, 0.2731], ["O", 0.6132, 0.3237, 0.7334], ["O", 0.6568, 0.1664, 0.9114], ["O", 0.061, 0.8214, 0.7353], ["Ti", 0.65, 0.4814, 0.7], ["O", 0.48, 0.124, 0.8469], ["O", 0.8335, 0.6432, 0.6749], ["O", 0.972, 0.4659, 0.729], ["N", 0.1408, 0.8246, 0.9589], ["N", 0.64, 0.3369, 0.6762], ["O", 0.2515, 0.8163, 0.8502], ["Ti", 0.7357, 0.3456, 0.8886], ["Ti", 0.8936, 0.7707, 0.7612], ["O", 0.9212, 0.1873, 0.7295], ["O", 0.1737, 0.36, 0.675], ["Ti", 0.3177, 0.0106, 0.8678], ["O", 0.1469, 0.9839, 0.8458], ["Hf", 0.7171, 0.558, 0.8186], ["Hf", 0.8174, 0.9938, 0.7037], ["O", 0.3311, 0.1645, 0.6735], ["O", 0.0414, 0.2117, 0.8295], ["O", 0.2186, 0.6954, 0.7237], ["O", 0.3251, 0.3217, 0.7926], ["Hf", 0.8301, 0.7677, 0.8867], ["N", 0.6338, 0.608, 0.9059], ["Ti", 0.0105, 0.3402, 0.7027], ["Ti", 0.268, 0.2866, 0.75], ["O", 0.8987, 0.6145, 0.7897], ["O", 0.8098, 0.0864, 0.8781], ["O", 0.5575, 0.8305, 0.9095], ["Ti", 0.5149, 0.6616, 0.9364], ["O", 0.0255, 0.5066, 0.9603], ["O", 0.3525, 0.5574, 0.908], ["Hf", 0.902, 0.1873, 0.7852], ["O", 0.8239, 0.1436, 0.961], ["O", 0.3251, 0.137, 0.9603], ["Ti", 0.232, 0.9241, 0.7615], ["O", 0.0773, 0.1665, 0.7713], ["O", 0.2867, 0.0961, 0.9029], ["O", 0.2775, 0.1324, 0.7368], ["Ti", 0.4704, 0.1147, 0.9295], ["O", 0.8597, 0.1838, 0.6743], ["Hf", 0.3616, 0.7442, 0.8854], ["O", 0.9669, 0.9903, 0.6754], ["Ti", 0.1739, 0.472, 0.9316], ["O", 0.0044, 0.4101, 0.7844], ["Ti", 0.3618, 0.7694, 0.8134], ["O", 0.8099, 0.8599, 0.7388], ["Hf", 0.1802, 0.5683, 0.7612], ["O", 0.787, 0.8563, 0.8515], ["O", 0.3477, 0.666, 0.6731], ["Ti", 0.3733, 0.5146, 0.6999], ["O", 0.0707, 0.3303, 0.9018], ["O", 0.0113, 0.0165, 0.9651], ["Hf", 0.6095, 0.808, 0.7661], ["O", 0.1644, 0.6372, 0.9107], ["O", 0.7505, 0.1531, 0.8243], ["Ti", 0.7109, 0.9646, 0.8391], ["O", 0.154, 0.8115, 0.6734], ["O", 0.6948, 0.6782, 0.7832], ["O", 0.1916, 0.4107, 0.7316], ["O", 0.2868, 0.6007, 0.8471], ["O", 0.0221, 0.7979, 0.9054], ["Hf", 0.4541, 0.1605, 0.7067], ["Hf", 0.0707, 0.7801, 0.8225], ["Hf", 0.743, 0.0101, 0.9251], ["O", 0.5186, 0.8537, 0.8481], ["O", 0.6567, 0.8612, 0.6738], ["O", 0.004, 0.4931, 0.673], ["O", 0.3473, 0.6507, 0.9611], ["O", 0.6541, 0.4177, 0.8586], ["O", 0.1748, 0.3515, 0.9617], ["O", 0.8876, 0.9422, 0.9131], ["Hf", 0.163, 0.1146, 0.8092], ["O", 0.4626, 0.6749, 0.7275], ["Hf", 0.1185, 0.9811, 0.9336], ["O", 0.7287, 0.2027, 0.7681], ["Hf", 0.4328, 0.8345, 0.7062], ["N", 0.5155, 0.5184, 0.6747], ["O", 0.6262, 0.9432, 0.7299], ["Hf", 0.3495, 0.4775, 0.8253], ["N", 0.2031, 0.7554, 0.7877], ["O", 0.5108, 0.9241, 0.7908], ["O", 0.487, 0.0071, 0.6752], ["O", 0.3322, 0.3379, 0.8598], ["Hf", 0.567, 0.1411, 0.803], ["Hf", 0.7964, 0.4156, 0.7603], ["O", 0.6466, 0.3272, 0.9625], ["O", 0.8348, 0.6435, 0.9615], ["Ti", 0.663, 0.4907, 0.9402], ["Ti", 0.5093, 0.4348, 0.879], ["O", 0.5495, 0.5694, 0.8396], ["O", 0.8881, 0.3717, 0.8648], ["N", 0.3755, 0.6303, 0.7882], ["N", 0.0485, 0.9073, 0.7888], ["O", 0.8327, 0.5026, 0.913], ["O", 0.8164, 0.5895, 0.7316], ["O", 0.8872, 0.6775, 0.8481], ["O", 0.3881, 0.9731, 0.7323], ["N", 0.5248, 0.5182, 0.9617], ["Ti", 0.9666, 0.2564, 0.8664], ["Ti", 0.0284, 0.6612, 0.9338], ["O", 0.4987, 0.0124, 0.9608], ["O", 0.6642, 0.8333, 0.9612], ["O", 0.3901, 0.9427, 0.9011], ["O", 0.77, 0.9615, 0.7951], ["O", 0.433, 0.4118, 0.7268], ["Hf", 0.0146, 0.6614, 0.7029], ["O", 0.6518, 0.3649, 0.798], ["O", 0.5407, 0.3246, 0.9101], ["O", 0.339, 0.068, 0.7924]]}, "definitions": "The barrier for holes is the channel's valence edge less the insulator's, and that for electrons is the insulator's conduction edge less the channel's. By our own rule, the glass's valence edge passes over one filled level for every 20 anions, which in oxides usually puts it 0.2 to 0.7 eV under the highest, and with nitrogen can put it further. Its conduction edge passes over up to as many empty levels that are spread over fewer than ten atoms.", "run_times": ["r²SCAN and HSE06 on the channel's crystal (8 atoms): 8 s on 16 vCPUs (Intel Xeon).", "melt, quench and vibrations of the glass with PET-MAD, 6 runs (99 atoms): 1,106 to 1,254 s each on 4 vCPUs (Intel Xeon).", "r²SCAN relaxation of the glass in the DFT code, 6 runs (99 atoms): 275 to 883 s each on 16 vCPUs (AMD EPYC, Intel Xeon).", "levels of the glass in the DFT code, once with HSE06 and twice with dielectric-dependent PBE0, 6 runs (99 atoms): 352 to 771 s each on 16 vCPUs (AMD EPYC).", "melt and quench of the insulator on the channel with PET-MAD, 10 runs (278 atoms): 705 to 2,109 s each on 16 vCPUs (AMD EPYC, Intel Xeon).", "r²SCAN relaxation of the stack in the DFT code, 10 runs (374 atoms): 266 to 608 s each on 16 vCPUs (AMD EPYC)."]}